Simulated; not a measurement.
{"material": "HfO2 with Mg on 6.25% of the cation sites and Ta on 12.5% of the cation sites, stress-free", "series": ["Fluorite oxides with 2 Mg on cation sites and 4 Ta on cation sites, in a cell of 32 formula units, stress-free: the host changes", "HfO2 with n Mg on cation sites and 2n Ta on cation sites, in a cell of 32 formula units, stress-free: the number n changes", "HfO2 with 2 X on cation sites and 4 Ta on cation sites, in a cell of 32 formula units, stress-free: the element X changes"], "method": "Plane-wave PAW DFT in our DFT code, with static nuclei, in a neutral periodic cell of 32 formula units, Hf26Ta4Mg2O64. Structures were searched with the learned potential PET-MAD, which also proposed the steps, and relaxed on r²SCAN+rVV10's forces at the k-point (¼, ¼, ¼). Values in r²SCAN, PBEsol and LDA are each relaxed again in that functional, on its own lattice, and HSE06's are single points on the r²SCAN+rVV10 structures. Energies, gaps and charges are taken on four k-points that include Γ, after a search for lower electronic states, which also tries spin in the main method, and in the others if the gap is narrow. A gap is between the last filled and the first empty level there, a defect's included. The smooth cutoff is centred at 570 eV, or 510 eV in HSE06. The cell's edges are free and its angles held, but for the monoclinic phase's own. The polar phase's long axis is a, its polar and spacer layers alternate along b, and its polar axis is c. Space groups are those of the pure oxides. Each phase was tested for a plateau by relaxing its atoms further, towards 0.001 eV/Å, and then its cell if they moved, and any fall of over 0.5 meV per formula unit was kept. The cations are in one fixed quasi-random arrangement. Coordinations are Hoppe's effective ones, with their weighted bond lengths. The search for the tetragonal phase leans against forms in which Hf and Zr lose their eighth bond, and of two searches for a sevenfold phase, one that keeps it whole is preferred to one that half collapses. Two cells' levels are lined up by the mean electrostatic potential at their O atoms. There is no vibrational, surface or interface energy.", "known_errors": ["The checks against measurements give mean differences, for r²SCAN+rVV10 unless another method is named. Our marks were set beforehand. A value's is in brackets, and changes between compositions or stresses have to be within 50% of their size, with 80% going the right way.", "The polar phase's lattice constants, against measured ones of HfO2 with Ce, Y or Zr and of ZrO2: 0.6% off on 16 values (mark 1%). This met our marks.", "The HSE06 gap, against a film of Hf0.5Zr0.5O2: 6% too high on 1 value (mark 10%). This met our marks.", "The tetragonal phase's energy over the monoclinic's at 0 K, against the heats of that change in hot HfO2 and ZrO2: 28% too high on 2 values (mark 30%); the change is 98% off. This missed our marks.", "Whether the dopants with which one lab found a high remanent polarisation (Y, La, Sr, Ba, Nd, Sm and Er) favour polar over monoclinic HfO2, at 6.25%, more than those with a low one (Al, Ga, In, Mg, Co and Ni): 42 of 42 pairs go the right way. This met our marks. The order within either group wasn't tested.", "Which way HfO2's phases move with more Y, Sr, Ba, Mg or Ce, against experiment: 5 of 6 go the right way. This met our marks. The wrong one is Mg's.", "Other dopants weren't checked, nor the effects of vacancies or strain.", "VASP's r²SCAN+rVV10 differs by 6% on 23 energies (of 36 meV per formula unit on average).", "In undoped crystals, on 33 energies (of 47 meV per formula unit on average), the differences from the RPA are 6% for r²SCAN+rVV10, 33% for r²SCAN, 13% for PBEsol, 35% for LDA and 50% for HSE06.", "A doped cell's stress-free phases are searched twice, the second time harder. So a lower form may remain.", "Another quasi-random arrangement of the dopants changed 84 energies between phases by 24% on average, and 28 meV per formula unit at most."], "doubts": ["Some of these results are doubtful; see the notes after them."], "energy_over_the_polar_phase_meV_per_formula_unit": {"monoclinic (P2₁/c)": {"r²SCAN+rVV10": -57.2, "r²SCAN": -73.1, "PBEsol": -72.0, "LDA": -61.7, "HSE06": -81.1, "methods_agree_on_the_sign": "yes"}, "antipolar orthorhombic (Pbca)": {"r²SCAN+rVV10": -13.1, "r²SCAN": -8.6, "PBEsol": -10.7, "LDA": -13.1, "HSE06": -5.9, "methods_agree_on_the_sign": "yes"}, "tetragonal (P4₂/nmc)": {"r²SCAN+rVV10": 57.2, "r²SCAN": 55.7, "PBEsol": 52.3, "LDA": 48.5, "HSE06": 51.6, "methods_agree_on_the_sign": "yes"}, "non-polar orthorhombic (Pbcn)": {"r²SCAN+rVV10": 41.2, "r²SCAN": -1.6, "PBEsol": 40.9, "LDA": 96.1, "HSE06": -21.2, "methods_agree_on_the_sign": "no"}}, "lowest_of_these": {"r²SCAN+rVV10": "monoclinic", "r²SCAN": "monoclinic", "PBEsol": "monoclinic", "LDA": "monoclinic", "HSE06": "monoclinic"}, "r²SCAN+rVV10_over_the_polar_phase_in_two_other_quasi_random_arrangements_searched_once_meV_per_formula_unit": [{"monoclinic": -52.6, "antipolar": -16.6, "tetragonal": 53.2, "Pbcn": 34.4}, {"monoclinic": -37.0, "antipolar": -18.3, "tetragonal": 63.8, "Pbcn": 28.5}], "changes": {"from": "HfO2, stress-free", "the monoclinic (P2₁/c) phase's energy over the polar phase's, in meV per formula unit": {"r²SCAN+rVV10": -13.0, "r²SCAN": -11.4, "PBEsol": -11.2, "LDA": -12.1, "HSE06": -11.8, "methods_agree_on_the_sign": "yes"}, "the antipolar orthorhombic (Pbca) phase's energy over the polar phase's, in meV per formula unit": {"r²SCAN+rVV10": 6.7, "r²SCAN": 7.4, "PBEsol": 6.0, "LDA": 5.5, "HSE06": 7.5, "methods_agree_on_the_sign": "yes"}, "the tetragonal (P4₂/nmc) phase's energy over the polar phase's, in meV per formula unit": {"r²SCAN+rVV10": -24.1, "r²SCAN": -27.0, "PBEsol": -23.0, "LDA": -19.8, "HSE06": -25.6, "methods_agree_on_the_sign": "yes"}, "the non-polar orthorhombic (Pbcn) phase's energy over the polar phase's, in meV per formula unit": {"r²SCAN+rVV10": -24.7, "r²SCAN": -22.0, "PBEsol": -21.7, "LDA": -26.9, "HSE06": -17.1, "methods_agree_on_the_sign": "yes"}, "the polar phase's gap, in eV": {"r²SCAN+rVV10": -1.05, "r²SCAN": -1.01, "PBEsol": -0.9, "LDA": -0.95, "HSE06": -1.11, "methods_agree_on_the_sign": "yes"}, "the polar phase's last filled and first empty levels, in eV": {"HSE06": [0.32, -0.79]}}, "phases": {"polar orthorhombic (Pca2₁)": {"search": "PET-MAD relaxed 51 starts, of which 51 kept this phase, and r²SCAN+rVV10 refined 2.", "r²SCAN+rVV10": {"a_b_c_A": [5.219, 4.99, 5.027], "volume_per_cation_site_A3": 32.73, "by_element": {"Ta": {"coordination": 6.5, "bond_A": 2.04, "bader_charge_e": 3.04}, "Hf": {"coordination": 6.7, "bond_A": 2.125, "bader_charge_e": 2.73}, "Mg": {"coordination": 6.1, "bond_A": 2.143, "bader_charge_e": 1.77}, "O": {"coordination": 3.3, "bond_A": 2.112, "bader_charge_e": -1.35}}, "mean_anion_shifts_from_fluorite_A": {"tetragonal_along_a": 0.354, "polar_along_c": 0.276, "antipolar_along_c": 0.292}, "rms_shift_from_the_pure_phase_A": 0.08}, "r²SCAN": {"a_b_c_A": [5.239, 5.003, 5.043]}, "PBEsol": {"a_b_c_A": [5.217, 4.992, 5.027]}, "LDA": {"a_b_c_A": [5.169, 4.951, 4.981]}, "gap_eV": {"r²SCAN+rVV10": 3.93, "r²SCAN": 3.97, "PBEsol": 3.48, "LDA": 3.42, "HSE06": 5.03}}, "monoclinic (P2₁/c)": {"search": "PET-MAD relaxed 51 starts, of which 51 kept this phase, and r²SCAN+rVV10 refined 2.", "r²SCAN+rVV10": {"a_b_c_A": [5.242, 5.064, 5.158], "angles_deg": [90.0, 90.0, 99.2], "volume_per_cation_site_A3": 33.78, "by_element": {"Ta": {"coordination": 6.3, "bond_A": 2.031, "bader_charge_e": 3.02}, "Hf": {"coordination": 6.7, "bond_A": 2.121, "bader_charge_e": 2.72}, "Mg": {"coordination": 6.4, "bond_A": 2.149, "bader_charge_e": 1.78}, "O": {"coordination": 3.4, "bond_A": 2.111, "bader_charge_e": -1.35}}}, "r²SCAN": {"a_b_c_A": [5.276, 5.088, 5.156], "angles_deg": [90.0, 90.0, 99.4]}, "PBEsol": {"a_b_c_A": [5.253, 5.073, 5.152], "angles_deg": [90.0, 90.0, 99.6]}, "LDA": {"a_b_c_A": [5.196, 5.024, 5.117], "angles_deg": [90.0, 90.0, 99.5]}, "gap_eV": {"r²SCAN+rVV10": 4.07, "r²SCAN": 4.05, "PBEsol": 3.53, "LDA": 3.52, "HSE06": 5.17}, "last_filled_and_first_empty_levels'_shifts_from_the_polar_phase_eV": {"HSE06": [-0.19, -0.05]}}, "antipolar orthorhombic (Pbca)": {"search": "PET-MAD relaxed 51 starts, of which 51 kept this phase, and r²SCAN+rVV10 refined 2.", "r²SCAN+rVV10": {"a_b_c_A": [5.197, 4.968, 5.03], "volume_per_cation_site_A3": 32.47, "by_element": {"Ta": {"coordination": 6.6, "bond_A": 2.044, "bader_charge_e": 3.03}, "Hf": {"coordination": 6.8, "bond_A": 2.128, "bader_charge_e": 2.73}, "Mg": {"coordination": 6.4, "bond_A": 2.162, "bader_charge_e": 1.78}, "O": {"coordination": 3.4, "bond_A": 2.116, "bader_charge_e": -1.35}}}, "r²SCAN": {"a_b_c_A": [5.207, 4.983, 5.045]}, "PBEsol": {"a_b_c_A": [5.197, 4.969, 5.03]}, "LDA": {"a_b_c_A": [5.156, 4.927, 4.984]}, "gap_eV": {"r²SCAN+rVV10": 3.67, "r²SCAN": 3.69, "PBEsol": 3.23, "LDA": 3.2, "HSE06": 4.77}, "last_filled_and_first_empty_levels'_shifts_from_the_polar_phase_eV": {"HSE06": [0.11, -0.16]}}, "tetragonal (P4₂/nmc)": {"search": "PET-MAD relaxed 67 starts, of which 56 kept this phase, and r²SCAN+rVV10 refined 4.", "r²SCAN+rVV10": {"a_b_c_A": [5.17, 5.026, 5.044], "volume_per_cation_site_A3": 32.77, "by_element": {"Ta": {"coordination": 6.1, "bond_A": 2.016, "bader_charge_e": 3.04}, "Hf": {"coordination": 6.5, "bond_A": 2.127, "bader_charge_e": 2.73}, "Mg": {"coordination": 5.0, "bond_A": 2.065, "bader_charge_e": 1.77}, "O": {"coordination": 3.2, "bond_A": 2.108, "bader_charge_e": -1.36}}, "rms_shift_from_the_pure_phase_A": 0.25, "share_of_Hf_and_Zr_with_eight_bonds_of_those_that_vacancies_allow": 0.58}, "r²SCAN": {"a_b_c_A": [5.21, 5.035, 5.064]}, "PBEsol": {"a_b_c_A": [5.163, 5.027, 5.045]}, "LDA": {"a_b_c_A": [5.102, 4.987, 5.005]}, "gap_eV": {"r²SCAN+rVV10": 3.99, "r²SCAN": 4.03, "PBEsol": 3.51, "LDA": 3.48, "HSE06": 5.13}, "last_filled_and_first_empty_levels'_shifts_from_the_polar_phase_eV": {"HSE06": [-0.25, -0.15]}}, "non-polar orthorhombic (Pbcn)": {"search": "PET-MAD relaxed 51 starts, of which 51 kept this phase, and r²SCAN+rVV10 refined 7.", "r²SCAN+rVV10": {"a_b_c_A": [5.669, 4.884, 5.17], "volume_per_cation_site_A3": 35.79, "by_element": {"Ta": {"coordination": 5.7, "bond_A": 1.984, "bader_charge_e": 3.05}, "Hf": {"coordination": 5.7, "bond_A": 2.076, "bader_charge_e": 2.73}, "Mg": {"coordination": 5.8, "bond_A": 2.104, "bader_charge_e": 1.77}, "O": {"coordination": 2.9, "bond_A": 2.063, "bader_charge_e": -1.36}}}, "r²SCAN": {"a_b_c_A": [5.726, 4.873, 5.199]}, "PBEsol": {"a_b_c_A": [5.675, 4.887, 5.17]}, "LDA": {"a_b_c_A": [5.583, 4.872, 5.108]}, "gap_eV": {"r²SCAN+rVV10": 4.36, "r²SCAN": 4.1, "PBEsol": 3.91, "LDA": 3.96, "HSE06": 5.49}, "last_filled_and_first_empty_levels'_shifts_from_the_polar_phase_eV": {"HSE06": [-0.42, 0.04]}}}, "r²SCAN+rVV10_structure_of_the_polar_phase": {"cell_A": [[10.437, 0.0, 0.0], [0.0, 9.98, 0.0], [0.0, 0.0, 10.054]], "fractional_positions": {"Ta": "0.0184 0.0095 0.0013; 0.5157 0.5089 0.4962; 0.4797 0.7431 0.7507; 0.7309 0.5054 0.2457", "Hf": "0.0178 0.0073 0.4990; 0.9891 0.2437 0.2502; 0.9812 0.2418 0.7494; 0.0197 0.5069 0.0037; 0.0195 0.5069 0.4956; 0.9867 0.7376 0.2471; 0.9854 0.7380 0.7466; 0.2394 0.0132 0.2485; 0.2342 0.0092 0.7534; 0.2766 0.2515 0.0157; 0.2659 0.2414 0.5000; 0.2310 0.5052 0.7503; 0.2639 0.7366 0.0047; 0.2649 0.7371 0.4934; 0.5150 0.0141 0.0015; 0.5137 0.0146 0.4906; 0.4815 0.2405 0.7460; 0.5137 0.5064 0.0051; 0.4810 0.7412 0.2506; 0.7322 0.0103 0.2481; 0.7332 0.0075 0.7488; 0.7639 0.2409 0.9962; 0.7643 0.2373 0.4954; 0.7332 0.5093 0.7496; 0.7653 0.7450 0.0013; 0.7674 0.7414 0.4982", "Mg": "0.2342 0.4993 0.2595; 0.4813 0.2489 0.2577", "O": "0.1334 0.1438 0.1216; 0.1181 0.1450 0.3742; 0.1330 0.1455 0.6267; 0.1068 0.1346 0.8759; 0.0660 0.4085 0.1778; 0.1825 0.4078 0.4399; 0.0608 0.4124 0.6829; 0.1822 0.4083 0.9269; 0.1239 0.6523 0.1201; 0.1181 0.6463 0.3744; 0.1343 0.6439 0.6239; 0.1161 0.6454 0.8730; 0.0628 0.9162 0.1760; 0.1847 0.9103 0.4314; 0.0675 0.9090 0.6815; 0.1827 0.9138 0.9393; 0.3813 0.0969 0.1241; 0.3681 0.1090 0.3762; 0.3822 0.0984 0.6261; 0.3669 0.1089 0.8746; 0.3263 0.3455 0.1765; 0.4397 0.3465 0.4499; 0.3136 0.3362 0.6839; 0.4381 0.3428 0.9238; 0.3899 0.6154 0.1196; 0.3755 0.5973 0.3798; 0.3912 0.6058 0.6249; 0.3650 0.6069 0.8707; 0.3129 0.8376 0.1847; 0.4319 0.8395 0.4304; 0.3163 0.8316 0.6867; 0.4338 0.8407 0.9202; 0.6417 0.1377 0.1173; 0.6201 0.1480 0.3710; 0.6300 0.1395 0.6220; 0.6178 0.1477 0.8705; 0.5756 0.4159 0.1857; 0.6842 0.4180 0.4301; 0.5647 0.4142 0.6725; 0.6852 0.4149 0.9303; 0.6404 0.6431 0.1280; 0.6172 0.6393 0.3740; 0.6278 0.6478 0.6240; 0.6083 0.6487 0.8731; 0.5671 0.9057 0.1768; 0.6807 0.9083 0.4292; 0.5619 0.9006 0.6837; 0.6841 0.9102 0.9278; 0.8910 0.1084 0.1198; 0.8686 0.1013 0.3725; 0.8810 0.1041 0.6233; 0.8666 0.0996 0.8762; 0.8129 0.3427 0.1873; 0.9314 0.3371 0.4319; 0.8098 0.3362 0.6828; 0.9317 0.3392 0.9302; 0.8762 0.5967 0.1268; 0.8630 0.6017 0.3698; 0.8816 0.6028 0.6225; 0.8644 0.6130 0.8746; 0.8186 0.8396 0.1793; 0.9345 0.8364 0.4322; 0.8156 0.8379 0.6808; 0.9388 0.8483 0.9348"}}, "notes_on_the_results": {"doubts": ["The cell that is listed as tetragonal is so only on average. It has distorted with the cell's own period, and only 58% of the Hf and Zr that could have eight bonds keep them. An undistorted tetragonal phase would lie higher."]}, "run_times": ["one phase's search with PET-MAD, and its r²SCAN+rVV10 relaxations in our DFT code, 20 runs (96 atoms): 121 to 850 s each on 8 vCPUs (AMD EPYC, AMD EPYC 9755, Intel Xeon).", "tighter r²SCAN+rVV10 relaxations of the phases in our DFT code, 15 runs (96 atoms): 61 to 141 s each on 8 vCPUs (AMD EPYC 9755, Intel Xeon 6975P-C).", "r²SCAN+rVV10 single points in our DFT code, with a search for lower electronic states and Bader charges (96 atoms): 2,350 s on 8 vCPUs (AMD EPYC 9755).", "the phases, bands and saddle relaxed again in r²SCAN, in our DFT code, with steps from PET-MAD (96 atoms): 2,521 s on 8 vCPUs (AMD EPYC 9755).", "tighter r²SCAN relaxations of the phases in our DFT code (96 atoms): 479 s on 8 vCPUs (AMD EPYC 9755).", "r²SCAN single points in our DFT code, with a search for lower electronic states (96 atoms): 1,263 s on 8 vCPUs (AMD EPYC 9755).", "the phases, bands and saddle relaxed again in PBEsol, in our DFT code, with steps from PET-MAD (96 atoms): 1,637 s on 8 vCPUs (AMD EPYC 9755).", "tighter PBEsol relaxations of the phases in our DFT code (96 atoms): 356 s on 8 vCPUs (AMD EPYC 9755).", "PBEsol single points in our DFT code, with a search for lower electronic states (96 atoms): 333 s on 8 vCPUs (AMD EPYC 9755).", "the phases, bands and saddle relaxed again in LDA, in our DFT code, with steps from PET-MAD (96 atoms): 3,151 s on 8 vCPUs (AMD EPYC 9755).", "tighter LDA relaxations of the phases in our DFT code (96 atoms): 272 s on 8 vCPUs (AMD EPYC 9755).", "LDA single points in our DFT code, with a search for lower electronic states (96 atoms): 299 s on 8 vCPUs (AMD EPYC 9755).", "HSE06 single points in our DFT code, with a search for lower electronic states, 2 runs (96 atoms): 81 s each on one H100.", "r²SCAN+rVV10 single points in our DFT code, with a search for lower electronic states, 2 runs (96 atoms): 333 to 388 s each on 8 vCPUs (AMD EPYC 9755)."]}